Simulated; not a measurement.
{"formula": "Ta2CrFe3", "space_group": "R-3m", "property": "magnetic moments under pressure", "method": {"name": "r²SCAN, from cells of slightly less and more volume with the shape and atoms relaxed, at 0 K", "program": "dft", "known_error": "In our tests of r²SCAN on three strongly magnetic metals, the net moment's fall with pressure was within 12% of the measured one in two of them, but three times too small in YFe₂, and in 29 crystals whose d ln m/d ln V was 1 or more, another meta-GGA found no magnetic order in half, and typically differed by a factor of two in the rest."}, "notes": ["The values leave out spin–orbit coupling.", "The remaining notes are on the crystal's structure and ground state.", "r²SCAN puts the magnetic metals Cr, Fe and Co too low in energy beside many of their compounds, so one that has been made can seem unstable, most of all where that element is among its competing phases.", "r²SCAN can give a metal moments that are too large, or that the real one lacks, and can choose the wrong order."], "caution": "The crystal's structure or ground state is in some doubt; see the notes after the results.", "structure": {"cell": {"a": 4.846, "c": 11.851}, "sites": [["Ta", "6c", 0, 0, 0.3735], ["Cr", "3a", 0, 0, 0], ["Fe", "9d", 0.5, 0, 0.5]], "relaxed_in": "r²SCAN", "starting_structure": "a calculated one from the Alexandria database"}, "values": {"log_moment_slope_with_log_volume": 3.42, "hydrostatic_bulk_modulus_GPa": 197}, "ground_state": {"method": "r²SCAN", "program": "dft", "energy_above_hull_meV_per_atom": 38, "magnetic_order": "antiferromagnetic"}, "notes_on_the_results": {"notes": ["With 2% less and more volume (steps of 0.02 in ln V), and the shape and atoms relaxed, in the same magnetic order, the pressure changes by +4.13 and −3.74 GPa, which is a bulk modulus of 197 GPa. Each 1% of volume changes a by 0.31% and c by 0.38%.", "The integral of the spin density's size, which is 1.41 μB per atom, changes by −7.76% when squeezed and by +5.91% when stretched, so d ln m/d ln V is 3.42.", "The remaining notes are on the crystal's structure and ground state.", "In its magnetic order, a distortion shifts atoms by up to 0.02 Å, which is averaged out in the structure that is given."]}, "run_times": {"this_property": ["r²SCAN relaxation in a fixed cell, 5 runs (12 atoms, 500 k-points, spin-polarised): from 22 s (3 steps) to 2.3 min (5 steps) on 16 vCPUs, summing to 5.1 min."]}}